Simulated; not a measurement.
{"formula": "TeO2", "space_group": "Fdd2", "property": "point defect", "of": {"defect": "S on O's site"}, "method": {"name": "HSE06 supercell at one k-point, with the atoms held where r²SCAN left them after a search in PBEsol, and corrected for its size", "program": "VASP 6.6.1, with our DFT code for the band gap and the permittivities, and pydefect 0.10.1 for the correction"}, "notes": ["Charges from +4 to −2 were calculated, in a supercell of 54 atoms whose images lie 10.0 Å apart. There, at one mean-value k-point, away from Γ, VASP relaxed 25 defect structures with PBEsol, and then, with r²SCAN, the best at each charge that the defect held. A relaxation stops, often at its first step in the second functional, once it is predicted to gain under 4 meV more in the first or 8 meV in the second, and that gain is counted. One that runs out of steps may have up to 50 meV left. The size correction (after Kumagai and Oba) uses a static permittivity of 5 to 28 by axis.", "No charge more positive than +4 was calculated, though it may reach one, so a level may be missing. An electron that might trap itself beside it wasn't sought. Only the nearest neighbours are listed, so longer bonds may be left out.", "The remaining notes are on the crystal's structure and ground state.", "The gap in r²SCAN is typically 20 to 30% too narrow, by our tests."], "caution": "Some of these results are doubtful; see the notes after them.", "values": {"host_band_gap_eV": 4.4, "stable_charges": null, "transition_levels": [{"charges": "+4/0", "above_valence_band_eV": 1.61, "below_conduction_band_eV": 2.79}, {"charges": "0/-2", "above_valence_band_eV": null, "below_conduction_band_eV": null}]}, "structure": {"cell": {"a": 8.207, "b": 10.389, "c": 4.496}, "sites": [["Te", "8a", 0, 0, 0], ["O", "16b", 0.1015, 0.1879, 0.9641]], "relaxed_in": "r²SCAN", "starting_structure": "a calculated one from the Alexandria database"}, "ground_state": {"method": "r²SCAN", "program": "our DFT code", "energy_above_hull_meV_per_atom": 15, "magnetic_order": "none"}, "notes_on_the_results": {"notes": ["VASP then ran HSE06 on eight of the defect's structures and on the perfect cell, with the atoms held. Those are the states that were stable in r²SCAN or might become so, and the hybrid hasn't tested any other charge. The valence-band top is the perfect cell's highest level, moved by r²SCAN's step from its k-point to the true top, and the gap of 4.4 eV is HSE06's by our DFT code. These values leave out spin–orbit coupling, which narrows the ground state's gap by 0.04 eV.", "The study in r²SCAN has these doubts. At a charge of −2, but for the move of the conduction-band bottom to HSE06's, electrons are bound hardly more deeply than in the perfect crystal, if at all, and may lie on the host. So that charge isn't counted. Whether a charge more negative than 0 is stable isn't known, since that turns on an energy that this method can't give. The hybrid ran only on its structures, so a level beside a charge of −2 isn't settled here either.", "As the Fermi level rises through the gap, the defect's charge seems to go from +4 to 0, then −2. (+4/0) lies 1.61 eV above the valence-band top and 2.79 eV below the conduction-band bottom. It takes more than one electron at once (negative U), and there the charge +3 lies 1.33 eV higher, +2 lies 0.53 eV higher and +1 lies 0.91 eV higher. (0/−2) isn't settled, and came out 3.29 eV above the valence-band top and 1.11 eV below the conduction-band bottom. It takes more than one electron at once (negative U), and there the charge −1 lies 0.46 eV higher.", "Counting from the valence-band top, the study from r²SCAN's energies, in the same gap, has (+4/0) at 1.52 eV; (0/−2) at 3.28 eV. Not all of that study's levels are settled.", "At a charge of 0, it has 2 Te at 2.33 to 2.60 Å, where O had 2 Te at 1.89 to 2.13 Å, and lies 0.4 Å off the site. At a charge of −2, it has 1 Te at 2.30 Å, where O had 2 Te at 1.89 to 2.13 Å (of which 1 Te is now 2.81 Å away), and lies 0.4 Å off the site, and one O atom has moved 1.6 Å off its site. At a charge of +4, it has 2 O at 1.58 to 1.63 Å, where O had 2 Te at 1.89 to 2.13 Å (of which 2 Te are now 2.73 to 3.77 Å away), and lies 1.5 Å off the site, and one Te atom has moved 1.6 Å away from the defect's site.", "At a charge of +4, HSE06 leaves a force of 0.8 eV/Å, net of any in the perfect cell, on an atom, so that state might gain up to some tenths of an eV by relaxing.", "At a charge of +4 at least one starting structure didn't settle, or rearranged the whole cell, and is left out.", "HSE06 often makes so wide a gap too narrow, by a few tenths of an eV or, in the widest, by over 2 eV, so levels may lie further from one edge or both than is given, and one just inside the true gap may be missed.", "The remaining notes are on the crystal's structure and ground state.", "The crystal lies 15 meV per atom above another structure of this formula, a measured one (COD 1520934) in space group P2_12_12_1.", "Another structure of this formula, a measured one (COD 1530871) in space group P4_32_12, lies 14 meV per atom below the crystal."], "on_the_method": {"known_error": "This sort of defect wasn't checked systematically, but donors' levels deeper than 0.1 eV were 0.3 eV from measured ones on average, and anion vacancies' 0.5 eV."}}, "run_times": {"this_property": ["Our DFT code, r²SCAN single point (6 atoms, 5×5×5 k-mesh): 5 s on 4 vCPUs (AMD EPYC).", "Our DFT code, HSE06 single point with band energies (6 atoms, 75 k-points, bands at 3 k-points): 23 s on 16 vCPUs (AMD EPYC).", "Our DFT code, r²SCAN single point with band energies (6 atoms, 7×7×7 k-mesh, bands at 4 k-points): 8 s on 4 vCPUs (AMD EPYC).", "Our DFT code, r²SCAN DFPT Γ-point phonons, permittivity and Born charges with their ground state (6 atoms, 5×5×5 k-mesh, further k-points of its own for the field's response): 11 s on 16 vCPUs (AMD EPYC).", "pydefect, finite-size charge corrections, 40 runs: 2 to 3 s each on 4 vCPUs, summing to 92 s.", "Its runs, timed or not, include those on the perfect crystal, and the semilocal search for the defect's structures."]}}